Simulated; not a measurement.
{"formula": "ScMg2ZrCu2Au2", "space_group": "P-4m2", "property": "orbital make-up of the electronic states", "method": {"name": "r²SCAN, with Löwdin's projections of the states", "program": "our DFT code", "known_error": "In our tests on 61 crystals, our DFT code and VASP agreed within 0.05 eV on a centre and 1 point on a share nine times in ten, but another choice of orbitals often changes a share by 10 to 60% of itself, and typically moves a centre by 0.1 eV, or by 0.3 for an early metal's d and 0.7 for a metal's p."}, "notes": ["Our DFT code projects the states on free atoms' orbitals, made orthogonal by Löwdin's method, and our own script averages over energy, so counts and shares are approximate.", "A shell's centre is the mean energy of the middle 80% of its filled states, over all its element's atoms, and its marks are the means around their 10% and 90% points. Its count includes its share of the bonds, so a formally empty shell has one too.", "Energies are from the Fermi level, and states are counted down to −12 eV, or −17 for Sc 3d and Zr 4d. A shell may have gaps between its marks, so its centre is a mean and needn't be a level. Weight in a distant band can pull a mark far out, and the centre too.", "Densities of states are of both spins, and are converged to about 5%, except beside narrow peaks and in dips. Those at the Fermi level are averaged over about 0.1 eV, so beside a steep edge they take in its tail.", "The rest of the states lies in shells that aren't named, such as most elements' outer s, or in no orbital, as between the atoms. Most metals' empty p shells aren't projected on, so their neighbours' counts and shares take in part of that weight.", "The d shell of Sc is wide enough to take in part of the neighbours' states, so its weight in the filled states and at the Fermi level can be too high.", "These states are calculated without spin–orbit coupling, which would split Au 5d."], "structure": {"cell": {"a": 4.619, "c": 6.508}, "sites": [["Sc", "1a", 0, 0, 0], ["Mg", "1b", 0.5, 0.5, 0], ["Mg", "1d", 0, 0, 0.5], ["Zr", "1c", 0.5, 0.5, 0.5], ["Cu", "2g", 0, 0.5, 0.2557], ["Au", "2g", 0, 0.5, 0.7487]], "relaxed_in": "r²SCAN", "starting_structure": "a calculated one from the Open Quantum Materials Database"}, "values": {"filled_shells": {"Sc 3d": {"electrons_per_atom": 2.1, "centre_eV": -2.04, "lower_mark_eV": -5.5, "upper_mark_eV": -0.2}, "Zr 4d": {"electrons_per_atom": 3.5, "centre_eV": -2.25, "lower_mark_eV": -5.6, "upper_mark_eV": -0.2}, "Cu 3d": {"electrons_per_atom": 9.8, "centre_eV": -3.0, "lower_mark_eV": -3.5, "upper_mark_eV": -2.5}, "Au 5d": {"electrons_per_atom": 9.6, "centre_eV": -5.34, "lower_mark_eV": -5.9, "upper_mark_eV": -4.3}}, "states_at_the_fermi_level_per_eV_per_atom": 0.59, "mean_states_per_eV_per_atom_in_ranges_from_the_fermi_level": {"−1.5 to 0 eV": 0.5, "−0.3 to 0 eV": 0.59, "0 to 0.3 eV": 0.51, "0 to 1.5 eV": 0.37}, "shares_at_the_fermi_level_percent": {"Zr 4d": 35, "Sc 3d": 24, "Cu 3d": 7, "Au 5d": 4, "the rest": 30}, "states_at_the_fermi_level_per_eV_per_atom_of_its_element": {"Sc 3d": 1.13, "Zr 4d": 1.65, "Cu 3d": 0.16, "Au 5d": 0.1}}, "ground_state": {"method": "r²SCAN", "program": "our DFT code", "energy_above_hull_meV_per_atom": 29, "magnetic_order": "none"}, "notes_on_the_results": {"notes": ["Within 1.5 eV of the Fermi level the density of states, per eV and atom and averaged over about 0.1 eV, is highest (0.61) at −0.45 eV. Within 1.5 eV of the Fermi level it is lowest (0.23) at +0.65 eV."]}, "run_times": {"this_property": ["Our DFT code, r²SCAN single point with density of states (8 atoms, 384 k-points, 1,960-point k-mesh for the density of states): 1.7 min on 4 vCPUs (AMD EPYC)."]}}